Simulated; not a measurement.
{"formula": "CaIrF6", "space_group": "C2/m", "property": "band gap", "method": {"name": "HSE06, without phonons or spin–orbit coupling", "program": "The DFT code (and the DFT code for the ground state's spin–orbit coupling)", "known_error": "In our one test on a magnet of a 4d or 5d metal HSE06's gap was about 2 eV wider than the measured one, and in 44 magnetic insulators of 3d metals it missed by 0.7 eV on average."}, "notes": ["Whether the gap is direct is judged in the zone of the magnetic cell, which is twice as large as the crystal's primitive cell and folds its bands.", "Spin–orbit coupling, which is left out, may change this gap.", "An atomic sphere holds only a third to three quarters of a 4d or 5d ion's spin.", "The remaining notes are on the crystal's structure and ground state.", "r²SCAN can choose the wrong magnetic order, or give one to a crystal that really has none."], "caution": "The crystal's structure or ground state is in some doubt; see the notes after the results.", "structure": {"cell": {"a": 9.845, "b": 5.891, "c": 5.648, "beta": 125.88}, "sites": [["Ca", "2a", 0, 0, 0], ["Ir", "2d", 0, 0.5, 0.5], ["F", "4i", 0.2676, 0, 0.384], ["F", "8j", 0.0586, 0.2692, 0.7855]], "relaxed_in": "r²SCAN", "starting_structure": "a calculated one from the Alexandria database"}, "values": {"band_gap_eV": 2.19, "gap_type": "direct", "least_direct_gap_eV": 2.19, "band_gap_with_spin_orbit_eV": null, "sizes_of_the_largest_moments_within_atomic_spheres_μB": {"Ir": 0.54}}, "ground_state": {"method": "r²SCAN", "program": "The DFT code, and the DFT code for spin–orbit coupling, in r²SCAN's locally collinear form", "energy_above_hull_meV_per_atom": 6, "band_gap_eV": 0.56, "band_gap_with_spin_orbit_eV": 0.79, "magnetic_order": "antiferromagnetic"}, "notes_on_the_results": {"notes": ["HSE06 with spin–orbit coupling isn't set up here for magnets. The change that the coupling makes in r²SCAN would leave a gap of 2.42 eV, but what it does to this partly filled shell there needn't hold in HSE06.", "The remaining notes are on the crystal's structure and ground state.", "The crystal's relaxation moved far from the starting structure.", "The crystal lies 6 meV per atom above another structure of this formula, one built by analogy with a form of CaRhF₆, in space group R-3.", "In a run with spin–orbit coupling, the spin density nearly cancels within each atom and over the cell, but it doesn't vanish. The magnetic orders were compared without the coupling, which can change which is lowest.", "The two runs' gaps are 0.82 eV with the coupling and 0.59 eV without it, and the gap that is given adds that change to the ground state's own. The spins' common axis was held where it started, and another may be lower in energy.", "With spin–orbit coupling, Ir's spin density can point many ways within each atom, and r²SCAN has no unique form for that. The run with it takes the locally collinear form, which follows the spin's direction at each point. The gap and Ir's spin can depend strongly on that choice, and on the code. The projected form, which is the DFT code's default and takes only the spin along one axis, tends to give narrower gaps, and the multicollinear form wider ones. None is known to be the most accurate."]}, "run_times": {"this_property": ["HSE06 single point with band energies (16 atoms, 24 k-points, bands at 5 k-points, spin-polarised): 36 s on 16 vCPUs (AMD EPYC)."]}}